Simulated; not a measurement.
{"formula": "MnTi(SO4)3", "space_group": "R3c", "property": "altermagnetism and spin splitting", "method": {"name": "r²SCAN+U (U = 1.7 eV on Mn and 1.4 eV on Ti)", "program": "dft", "known_error": "Its classing of a given order agreed with a second analysis for all 137 antiferromagnets in our tests, and r²SCAN overstated the largest splitting by 40% in the one metal that we set against photoemission (Yang et al., arXiv:2405.12575)."}, "notes": ["In the calculated order, spins are opposed in all of the Mn–Mn pairs at 6.22 Å and in none at 8.25 Å. The real crystal's pattern can be another.", "The splittings leave out spin–orbit coupling, and are between each band and the same band of the other spin at its k-point. Bands are paired in order of energy, which understates a splitting where they cross.", "A mean splitting is over a k-mesh with points where symmetry allows no splitting, which in our tests made it typically 5% too low, and can hide most of a small one.", "The remaining notes are on the crystal's structure and ground state.", "In our tests on oxides of divalent Mn or Ni, the gap in r²SCAN with a U was mostly too narrow, by up to 1.8 eV.", "r²SCAN+U can choose the wrong magnetic order, or give one to a crystal that really has none."], "values": {"is_altermagnet": true, "largest_spin_moment_within_a_sphere_μB": 4.27, "wave_type": "g", "mean_splitting_in_the_top_1_eV_of_filled_states_eV": 0.0, "mean_splitting_in_the_bottom_1_eV_of_empty_states_eV": 0.001, "largest_splitting_in_those_filled_states_eV": 0.003, "is_clearly_below_other_sorts_of_order": true, "best_other_order_less_best_altermagnet_meV_per_magnetic_atom": 0.6}, "structure": {"cell": {"a": 8.246, "c": 23.972}, "sites": [["Mn", "6a", 0, 0, 0.0097], ["Ti", "6a", 0, 0, 0.2057], ["S", "18b", 0.054, 0.3718, 0.2761], ["O", "18b", 0.039, 0.2352, 0.9616], ["O", "18b", 0.0778, 0.229, 0.5675], ["O", "18b", 0.0808, 0.2175, 0.2531], ["O", "18b", 0.1873, 0.446, 0.3249]], "relaxed_in": "r²SCAN+U (U = 1.7 eV on Mn and 1.4 eV on Ti)", "starting_structure": "a guess, made by putting other elements into another crystal's structure, and relaxing or resizing it with learned potentials"}, "ground_state": {"method": "r²SCAN+U", "program": "dft", "energy_above_hull_meV_per_atom": 0, "magnetic_order": "antiferromagnetic"}, "notes_on_the_results": {"notes": ["It is an altermagnet, of g-wave type. No translation or inversion takes one spin's atoms to the other's, but a glide reflection does. So the two spins' bands are split, with a sign that changes across four surfaces through Γ. Of the orders that were searched, the best that isn't an altermagnet lies 0.6 meV per Mn higher. That compares the best order of each sort on the structure and k-points of the search's rougher runs, and so leaves out what each gains by relaxing. An order that alternates from cell to cell is no altermagnet. For each of the 3 distinct ways to double the cell, the one that is most like this order was also run, with no atom moved from this order's own relaxed structure. The lowest of those, which alternates across the (012) planes, lies 0.6 meV per Mn higher. The energy that is given for the best other order counts the lowest of the doubled cells too."]}, "run_times": {"this_property": ["r²SCAN+U single point, 4 runs (spin-polarised): from 24 s (34 atoms, 4×4×4 k-mesh) to 2.1 min (68 atoms, 32 k-points) on 16 vCPUs (AMD EPYC), summing to 4.7 min."]}}